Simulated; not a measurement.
{"formula": "ErBi2O4Cl", "space_group": "P4/mmm", "property": "point defect", "of": {"defect": "interstitial H"}, "method": {"name": "r²SCAN supercell at one k-point, searched from several starting structures in PBEsol, corrected for its size, and set against HSE06's band edges", "program": "VASP 6.6.1, with our DFT code for the band edges and the permittivity, and pydefect 0.10.1 for the correction", "known_error": "Hydrogen's levels were 0.07 eV from measured ones on average in eight semiconductors; formation energies were 0.5 eV off for Schottky and Frenkel pairs, nearly all in halides, and a like calculation of neutral oxygen vacancies was 0.8 eV off."}, "notes": ["Charges from +1 to −1 were calculated, in a supercell of 64 atoms whose images lie 10.9 Å apart. There, at one mean-value k-point, away from Γ, VASP relaxed twelve defect structures with PBEsol, and then, with r²SCAN, the best at each charge that the defect held. A relaxation stops, often at its first step in the second functional, once it is predicted to gain under 4 meV more in the first or 8 meV in the second, and that gain is counted. One that runs out of steps may have up to 50 meV left. The size correction (after Kumagai and Oba) uses a static permittivity of 17 to 27 by axis.", "Only its likeliest places were calculated, so a lower one may have been missed. Only the nearest neighbours are listed, so longer bonds may be left out. In such a compound of Bi, HSE06's gap may be too wide as well as too narrow, and the levels' depths err with it. The edges' error also passes into the formation energies of charged states, and of those with a shallow or localised carrier.", "The remaining notes are on the crystal's structure and ground state.", "Er is calculated as trivalent, with its 4f electrons held in the core, so their moment and levels are left out. Its PAW file is pslibrary's, regenerated with an added f projector that was set by agreement with VASP.", "The gap in r²SCAN is typically 20 to 30% too narrow, by our tests.", "With spin–orbit coupling a gap in r²SCAN is usually too narrow, so it needn't be nearer the real one than the gap without.", "The ground state's values with spin–orbit coupling are our DFT code's without it, plus the changes that VASP finds in r²SCAN, since our DFT code can't add it with our PAW files that hold 4f electrons in the core."], "caution": "The crystal's structure or ground state is in some doubt; see the notes after the results.", "values": {"host_band_gap_eV": 2.45, "stable_charges": [1, 0], "transition_levels": [{"charges": "+1/0", "above_valence_band_eV": 2.44, "below_conduction_band_eV": 0.01, "kind": "shallow donor"}], "formation_energy_with_fermi_level_at_valence_band_top_eV": {"+1": -0.97, "0": 1.47, "-1": 4.67}, "formation_energy_with_fermi_level_in_mid_gap_eV": 0.25, "growth_for_these_energies": {"favours_the_defect": "most", "chemical_potentials_from_elements_at_0_K_eV": {"H": -0.71}, "in_equilibrium_with": ["H₂ gas at 1000 K and 1 bar"]}}, "structure": {"cell": {"a": 3.84, "c": 8.956}, "sites": [["Er", "1a", 0, 0, 0], ["Bi", "2h", 0.5, 0.5, 0.2761], ["O", "4i", 0, 0.5, 0.1513], ["Cl", "1b", 0, 0, 0.5]], "relaxed_in": "r²SCAN", "starting_structure": "a measured one from the Crystallography Open Database"}, "ground_state": {"method": "r²SCAN", "program": "our DFT code", "energy_above_hull_meV_per_atom": 0, "magnetic_order_without_4f_moments": "none"}, "notes_on_the_results": {"notes": ["Aligned by the mean electrostatic potential, HSE06's valence-band top lies 0.45 eV below r²SCAN's, and its conduction-band bottom 0.14 eV above r²SCAN's, whose gap is 1.86 eV with the supercell's settings. These values leave out spin–orbit coupling, which narrows the ground state's gap by 0.16 eV. The 4f electrons of Er are held in the core, so any band edge, level or trapping that they would bring is left out. Unless it is said below, a deep level stays put while those edges move, so its depth changes by that edge's shift.", "The level (+1/0) is shallow: no deeper state of its electron was found by a search that began in PBEsol, and a hydrogen-like model with a calculated band mass of 0.28 free-electron masses binds it by under 0.01 eV. No negative state was found to be stable in the gap (though the crossing (+1/−1) lies only 0.37 eV inside the conduction band).", "At a charge of +1, it has 1 O at 0.99 Å.", "At a charge of −1 it or the atoms near it can rearrange, but the best such structure that was found misses being stable by 0.76 eV where it comes nearest: it has 2 Bi at 2.22 to 2.37 Å, 8 O at 2.41 to 2.46 Å and 4 Er at 2.69 Å.", "H₂ is taken as no richer than at 1000 K and 1 bar, and all else is at 0 K. Steam and hydrogen's other gaseous compounds are counted only as solids at 0 K, so in a crystal that hydrogen reduces easily the true formation energy is higher. With the Fermi level less than 0.97 eV above the valence-band top its energy is below zero, so it would form until it had pushed the Fermi level back.", "The remaining notes are on the crystal's structure and ground state.", "The ground state's band edges weren't searched for again with spin–orbit coupling, so its gap with that may be too wide."]}, "run_times": {"this_property": ["Our DFT code, r²SCAN single point, 2 runs (8 atoms): 7 s (72 k-points) and 8 s (294 k-points) on 4 vCPUs (AMD EPYC).", "Our DFT code, HSE06 single point with band energies (8 atoms, 72 k-points, bands at 2 k-points): 31 s on 16 vCPUs (AMD EPYC).", "Our DFT code, r²SCAN single point with band energies (8 atoms, 128 k-points, bands at 4 k-points): 10 s on 4 vCPUs (AMD EPYC).", "Our DFT code, r²SCAN DFPT Γ-point phonons, permittivity and Born charges with their ground state (8 atoms, 100 k-points, 400-point k-mesh for the field's response in a reduced basis, 1,176-point k-mesh for the sum of the electric susceptibility): 99 s on 16 vCPUs (AMD EPYC).", "pydefect, finite-size charge corrections, 12 runs: 2 to 3 s each on 4 vCPUs (AMD EPYC), summing to 25 s.", "Its runs, timed or not, include those on the perfect crystal, and any on an element, but not those behind its hull of competing phases."]}}